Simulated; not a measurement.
{"formula": "Cu5GaAl2", "space_group": "I4/mmm", "property": "orbital make-up of the electronic states", "method": {"name": "r²SCAN, with Löwdin's projections of the states", "program": "our DFT code", "known_error": "In our tests on 61 crystals, our DFT code and VASP agreed within 0.05 eV on a centre and 1 point on a share nine times in ten, but another choice of orbitals often changes a share by 10 to 60% of itself, and typically moves a centre by 0.1 eV, or by 0.3 for an early metal's d and 0.7 for a metal's p."}, "notes": ["Our DFT code projects the states on free atoms' orbitals, made orthogonal by Löwdin's method, and our own script averages over energy, so counts and shares are approximate.", "A shell's centre is the mean energy of the middle 80% of its filled states, over all its element's atoms, and its marks are the means around their 10% and 90% points. Its count includes its share of the bonds, so a formally empty shell has one too.", "Energies are from the Fermi level, and states are counted down to −12 eV, or −17 for Ga 4s, Ga 4p and Al 3p. A shell may have gaps between its marks, so its centre is a mean and needn't be a level. Weight in a distant band can pull a mark far out, and the centre too.", "Densities of states are of both spins, and are converged to about 5%, except beside narrow peaks and in dips. Those at the Fermi level are averaged over about 0.1 eV, so beside a steep edge they take in its tail.", "The rest of the states lies in shells that aren't named, such as most elements' outer s, or in no orbital, as between the atoms. Most metals' empty p shells aren't projected on, so their neighbours' counts and shares take in part of that weight."], "structure": {"cell": {"a": 4.213, "c": 11.266}, "sites": [["Cu", "2a", 0, 0, 0], ["Cu", "8g", 0, 0.5, 0.1244], ["Ga", "2b", 0, 0, 0.5], ["Al", "4e", 0, 0, 0.2454]], "relaxed_in": "r²SCAN", "starting_structure": "a calculated one from the Alexandria database"}, "values": {"filled_shells": {"Cu 3d": {"electrons_per_atom": 9.7, "centre_eV": -3.88, "lower_mark_eV": -5.2, "upper_mark_eV": -2.6}, "Ga 4s": {"electrons_per_atom": 1.2, "centre_eV": -7.57, "lower_mark_eV": -10.4, "upper_mark_eV": -1.9}, "Ga 4p": {"electrons_per_atom": 2.9, "centre_eV": -4.16, "lower_mark_eV": -8.0, "upper_mark_eV": -0.8}, "Al 3p": {"electrons_per_atom": 2.6, "centre_eV": -4.64, "lower_mark_eV": -8.8, "upper_mark_eV": -1.0}}, "states_at_the_fermi_level_per_eV_per_atom": 0.21, "mean_states_per_eV_per_atom_in_ranges_from_the_fermi_level": {"−1.5 to 0 eV": 0.27, "−0.3 to 0 eV": 0.22, "0 to 0.3 eV": 0.19, "0 to 1.5 eV": 0.21}, "shares_at_the_fermi_level_percent": {"Al 3p": 27, "Cu 3d": 19, "Ga 4p": 19, "Ga 4s": 3, "the rest": 33}, "states_at_the_fermi_level_per_eV_per_atom_of_its_element": {"Cu 3d": 0.063, "Ga 4s": 0.045, "Ga 4p": 0.31, "Al 3p": 0.22}}, "ground_state": {"method": "r²SCAN", "program": "our DFT code", "energy_above_hull_meV_per_atom": 41, "magnetic_order": "none"}, "notes_on_the_results": {"notes": ["Within 1.5 eV of the Fermi level the density of states, per eV and atom and averaged over about 0.1 eV, is highest (0.38) at +1.20 eV. Within 1.5 eV of the Fermi level it is lowest (0.14) at +0.85 eV."]}, "run_times": {"this_property": ["Our DFT code, r²SCAN single point with density of states (8 atoms, 9×9×9 k-mesh, 17×17×17 k-mesh for the density of states): 15 s on 16 vCPUs (AMD EPYC)."]}}